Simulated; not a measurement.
{"defect": "interstitial O", "place": "0.4 Å into the amorphous Al₂O₃ from interface 2, the C face, (000-1), of 4H-SiC under Al₂O₃", "stack": "Al₂O₃ on 4H-SiC(0001)", "series": ["interstitial O in a stack of Al₂O₃ on 4H-SiC(0001), by its depth at interface 2, the C face, (000-1), of 4H-SiC under Al₂O₃"], "model": "The clean cell has 285 atoms and is 11.1 × 11.1 Å in the plane. It repeats 12 Å of 4H-SiC and 12 Å of amorphous Al₂O₃, with no vacuum. The cell is a periodic stack of 12 Å of 4H-SiC(0001), at its own r²SCAN lattice in the plane, and 12 Å of amorphous Al₂O₃, of about 3.1 g/cm³. The channel's two faces have 13 Si–O, 7 C–Al, 6 C–O, 2 C–H and 2 Si–H bonds. The film has just enough oxygen to close every shell. The learned potentials NEP89 and PET-MAD melted the film and cooled it over about 90 ps, with restraints that kept the faces' chosen bonds, the layers and a small dipole, and kept it from crystallising. It was chosen from several such quenches for a clean gap and a weak field in the channel, in r²SCAN. r²SCAN made and undid 12 defects in it, to let it settle, and relaxed its atoms and its period. A real interface has many local structures, and this is only one model. The disorder of so small a cell leaves a built-in field of about 0.9 V/nm in the film, in HSE06, which shifts its levels with depth.", "method": "Plane-wave PAW DFT in our DFT code, with waves that fade out about a cutoff of 510 eV and end at 561, the one k-point (¼, ¼, ¼) and 0.01 eV of Gaussian smearing. The meta-GGA r²SCAN and the screened hybrid HSE06 each relaxed all the atoms, at a fixed lattice. The learned potential PET-MAD, which knows no charge, relaxed 78 starts near this site and proposed 32 forms. Rough neutral single points, and then the relaxed states' orbitals, suggested which charges could be stable with the Fermi level between about -1.6 and 3.3 eV on HSE06's scale below. No charge past ±4 was tried, nor past ±2 in a cell that differs from the clean one only by an O atom or an added H. r²SCAN relaxed the likeliest forms, and some that were built by rule, with the charge +2, +1, 0, −1 or −2. In each charge that it held, it also relaxed any new form among the lowest two that another learned potential found from those forms and 32 or more distortions. That search had two rounds, whose starts and forms are counted together, repeats included. The second had more and other distortions, and handed up to twice as many forms to r²SCAN. In the end each charge's Gaussian was moved across the layers from the defect's centre, by its fitted dipole over that charge and by 4 Å at most. The dipole was fitted again there, and that correction is the one used unless it gave a lower energy. The forms were then ranked again. HSE06 relaxed the lowest of them and further starts, with the charge +2, +1, 0, −1 or −2. Each charge's lowest state was then solved again, in every functional, with a free spin and a search for lower electronic states. A charge counts only if it stays at the defect. Its periodic images are removed by this study's own solution of Komsa and Pasquarello's model, with a Gaussian charge and a fitted dipole between layers of calculated permittivity, lined up at the far atoms. As a check, HSE06 relaxed each state again in a cell of twice the area, without that search. A layer's band edges are calculated apart, in the same functional on a k-mesh, and lined up by the potential at its inner atoms. They are the bulk material's, and lack a thin layer's confinement, though a monolayer's are those of the lone sheet. A crystal's have r²SCAN's shift from spin–orbit coupling, which nothing else has, and a glass's lie in the tails of its bands. No energy has vibrations or temperature.", "known_errors": "Against 10 measured levels of dangling bonds at Si and SiC under SiO₂, HSE06 was 0.58 eV off on average (28% of the gap). That failed our check, as it did no better between like cases than predicting no change. On Si its +1/0 levels were on average 0.31 eV too low (28%), and its 0/−1 levels 0.13 eV too high (12%). On SiC those of a C adatom over a second-layer C, which may not be the measured centre, were 2.01 eV too high (62%). On the hollow site, which was tried afterwards, its +1/0 level was 0.43 eV too low (13%), and its 0/−1 level 0.92 eV too high (28%). Against 46 measured levels of main-group defects in bulk crystals, placed in the middle of such stacks' channels, HSE06 gave a value for 43, and was 0.13 eV off on average (7% of the gap). That missed our marks, but beat predicting no change between like cases. Against 24 measured levels of transition metals placed likewise, HSE06 was 0.18 eV off on average (13% of the gap). That passed our check. Against 9 measured levels in insulators, which are less surely assigned, HSE06 gave a value for 7, and was 0.54 eV off on average (8% of the insulator's calculated gap), mostly too low. That missed our marks, but beat predicting no change between like cases. Against 36 measured valence offsets at insulators, HSE06 was 0.73 eV off on average (36% of their size), mostly too low. That missed our marks, but beat predicting no change between like cases. HSE06's isotropic hyperfine couplings were a median of 22% from 9 measured ones. That missed our marks, but beat predicting no change between like cases. This stack's HSE06 barrier for holes from 4H-SiC into amorphous Al₂O₃, at its (0001) face, is 0.25 eV (14%) under one laboratory's measurement. This stack's HSE06 barrier for electrons from 4H-SiC into amorphous Al₂O₃, at its (0001) face, is 0.89 eV (57%) under one laboratory's measurement. A 4×4 k-mesh moved r²SCAN's formation energies of seven defects by up to 0.03 eV (about 1%) in a stack on Si that is 12 Å wide, and a Si vacancy's by 0.18 eV (about 5%) in one of 11 Å. The search for forms had one round unless the method says two, and it can miss a lower one, above all in a glass. After one round, a harder search put some charge over 0.1 eV lower in r²SCAN in 18 of 70 random defects, by 0.55 eV on average (19% of those formation energies) and up to 1.3. After two, a third round did so in 8 of 50 others, by 0.47 eV on average (23% of those formation energies) and up to 1.0. A state with fewer than two unpaired electrons had our DFT code's light search for lower electronic states, and its standard one lowered none of 180 such states. In 139 defects, VASP's r²SCAN levels on the same structures differed by 0.02 eV on average (0.8% of the first layer's HSE06 gap).", "notes": ["In HSE06 these atoms have left their sites in the clean stack, by up to 2.1 Å: in charge +2 and +1, C7; in charge −2, O282. The energies and levels of such a charge include that rearrangement.", "In HSE06's charge +2, +1 and −2 the added atom has pushed one of the stack's own over 2 Å away. The place given is the added atom's, and the trap may lie several Å from it.", "The defect may have further levels in its own layer's wider gap, since a charge whose orbital lies in the bands of 4H-SiC can't be kept on it here.", "In charge +2 it lies 1.2 Å into the 4H-SiC from interface 2, the C face, (000-1), of 4H-SiC under Al₂O₃.", "In charge +1 it lies 1.2 Å into the 4H-SiC from interface 2, the C face, (000-1), of 4H-SiC under Al₂O₃.", "In HSE06 the conduction band of amorphous Al₂O₃ reaches into the gap of 4H-SiC, to 3.02 eV, so a level or a Fermi level over that lies in that band.", "In the cell of twice the area, the stack rearranged far from the defect in charge +2 and +1, so that gives no check."], "conventions": "Edges, levels and orbitals count from each functional's own valence edge of 4H-SiC, where that layer comes nearest to the defect. A formation energy has the Fermi level there, and exchanges atoms with O₂ molecules. Atoms keep their numbers in the clean stack. The near atoms' places count from the defect's centre, with z across the layers. Each is at its periodic image nearest that, so a bond may cross the cell's edge. An IAO charge is an atom's charge in our DFT code's intrinsic atomic orbitals. A distortion includes any shift of whole layers against each other, which so small a cell can exaggerate.", "band_edges_eV": {"HSE06": {"4H-SiC": {"valence": 0.0, "conduction": 3.13}, "amorphous Al₂O₃": {"valence": -2.41, "conduction": 3.02}}, "HISS": {"4H-SiC": {"valence": 0.0, "conduction": 3.67}, "amorphous Al₂O₃": {"valence": -2.74, "conduction": 3.76}}, "TASK": {"4H-SiC": {"valence": 0.0, "conduction": 2.96}, "amorphous Al₂O₃": {"valence": -2.23, "conduction": 3.89}}, "r²SCAN": {"4H-SiC": {"valence": 0.0, "conduction": 2.6}, "amorphous Al₂O₃": {"valence": -1.98, "conduction": 2.39}}, "G₀W₀ from HSE06, in the bulk crystal, on HSE06's scale, with no like correction to the defect's levels": {"known_error": "G₀W₀'s edges aren't shown to be better than the hybrids'. It has no vertex terms or vibrations, its gap of Si is 1.41 eV, or 26% over the 1.12 measured at room temperature, and a start from r²SCAN made seven crystals' gaps 6 to 15% narrower.", "4H-SiC": {"valence": -0.68, "conduction": 3.01}}}, "lowest held charges as the Fermi level rises through the gap of 4H-SiC": {"HSE06": ["+2", "−2"], "HISS": ["+2", "−2"], "TASK": ["+2", "−2"], "r²SCAN": ["+2", "−2"]}, "charge_transition_levels": [{"charges": "+2/+1", "eV": {"HSE06": 2.03, "HISS": 2.24, "TASK": 1.77, "r²SCAN": 1.6}, "against 4H-SiC": {"in the gap": ["HSE06", "HISS", "TASK", "r²SCAN"]}, "in_HSE06": {"both_charges_can_be_the_lowest": false, "note": "The two charges differ in their bonds, so the distortion and any relaxation energy include that rebonding, which may have a barrier.", "from the edges of 4H-SiC, eV": {"over_valence": 2.03, "under_conduction": 1.11}, "from the edges of amorphous Al₂O₃, eV": {"over_valence": 4.44, "under_conduction": 1.0}, "at the fixed atoms of charge +1": {"vertical_level_eV": 1.14, "relaxation_energy_eV": 0.88}}}, {"charges": "+2/−2", "eV": {"HSE06": 1.24, "HISS": 1.54, "TASK": 0.77, "r²SCAN": 0.8}, "against 4H-SiC": {"in the gap": ["HSE06", "HISS", "TASK", "r²SCAN"]}, "in_HSE06": {"both_charges_can_be_the_lowest": true, "mass_weighted_distortion_angstrom_root_u": 21.6, "that without the shift of the whole 4H-SiC against the rest": 19.5, "note": "The two charges differ in their bonds, so the distortion and any relaxation energy include that rebonding, which may have a barrier.", "from the edges of 4H-SiC, eV": {"over_valence": 1.24, "under_conduction": 1.89}, "from the edges of amorphous Al₂O₃, eV": {"over_valence": 3.66, "under_conduction": 1.78}}}, {"charges": "+1/0", "eV": {"HSE06": 1.37, "HISS": 1.63, "TASK": 1.12, "r²SCAN": 1.02}, "against 4H-SiC": {"in the gap": ["HSE06", "HISS", "TASK", "r²SCAN"]}, "in_HSE06": {"both_charges_can_be_the_lowest": false, "note": "The two charges differ in their bonds, so the distortion and any relaxation energy include that rebonding, which may have a barrier.", "from the edges of 4H-SiC, eV": {"over_valence": 1.37, "under_conduction": 1.76}, "from the edges of amorphous Al₂O₃, eV": {"over_valence": 3.79, "under_conduction": 1.65}}}, {"charges": "0/−2", "eV": {"HSE06": 0.79, "HISS": 1.15, "TASK": 0.08, "r²SCAN": 0.29}, "against 4H-SiC": {"in the gap": ["HSE06", "HISS", "TASK", "r²SCAN"]}, "in_HSE06": {"both_charges_can_be_the_lowest": false, "mass_weighted_distortion_angstrom_root_u": 21.6, "note": "The two charges differ in their bonds, so the distortion and any relaxation energy include that rebonding, which may have a barrier.", "from the edges of 4H-SiC, eV": {"over_valence": 0.79, "under_conduction": 2.34}, "from the edges of amorphous Al₂O₃, eV": {"over_valence": 3.2, "under_conduction": 2.23}, "eV in a cell of twice the area": 0.75}}], "U = E(q+1) + E(q−1) − 2E(q), in eV, by q": {"+1": {"HSE06": -0.66, "HISS": -0.6, "TASK": -0.65, "r²SCAN": -0.58}}, "charge_states": [{"charge": "+2", "formation_energy_eV": {"HSE06": -4.74, "HISS": -5.51, "r²SCAN": -4.03}, "in_HSE06": {"net_spin_moment_mu_B": 0, "atoms": [{"atom": "O286", "bonds_angstrom": {"Si23": 1.763, "Si24": 1.774, "Si19": 1.891}, "bond_angles_degrees": [111.2, 114.2, 125.1], "iao_charge": -0.79}, {"atom": "C7", "bonds_angstrom": {"O170": 1.302, "C8": 1.355, "Si24": 1.818}, "bond_angles_degrees": [106.2, 120.7, 128.1], "iao_charge": -0.02, "iao_charge_in_the_clean_stack": -0.56}, {"atom": "Si19", "bonds_angstrom": {"C3": 1.852, "C4": 1.858, "C34": 1.863, "O286": 1.891}, "bond_angles_degrees": [97.0, 107.2, 108.1, 109.9, 115.3, 118.3], "iao_charge": 1.19, "iao_charge_in_the_clean_stack": 1.04}, {"atom": "Si23", "bonds_angstrom": {"O286": 1.763, "C6": 1.844, "C11": 1.858, "C38": 1.874}, "bond_angles_degrees": [96.5, 108.9, 111.2, 111.9, 112.9, 114.4], "iao_charge": 1.23, "iao_charge_in_the_clean_stack": 1.03}, {"atom": "C8", "bonds_angstrom": {"C7": 1.355, "O171": 1.388, "Si17": 1.928, "Si20": 2.234}, "bond_angles_degrees": [82.0, 102.7, 109.0, 117.7, 118.3, 122.1], "iao_charge": -0.15, "iao_charge_in_the_clean_stack": -0.56}, {"atom": "Si24", "bonds_angstrom": {"O286": 1.774, "C39": 1.805, "C7": 1.818, "C12": 1.838}, "bond_angles_degrees": [89.4, 94.4, 107.6, 118.3, 118.9, 125.1], "iao_charge": 1.21, "iao_charge_in_the_clean_stack": 1.03}, {"atom": "Al183", "bonds_angstrom": {"O252": 1.777, "O178": 1.8, "O276": 1.803, "O282": 1.814}, "bond_angles_degrees": [83.4, 91.9, 105.3, 120.2, 121.4, 130.2], "iao_charge": 1.37, "iao_charge_in_the_clean_stack": 1.34}, {"atom": "O212", "bonds_angstrom": {"Al222": 1.762, "Al209": 1.804, "Al207": 1.845}, "bond_angles_degrees": [92.5, 108.5, 153.8], "iao_charge": -0.9, "iao_charge_in_the_clean_stack": -0.92}], "new_bonds_angstrom": {"C7–C8": 1.36, "Si19–O286": 1.89, "Si23–O286": 1.76, "Si24–O286": 1.77, "Al207–O212": 1.85}, "broken_bonds_angstrom": {"C7–Si19": 3.11, "C7–Si23": 4.12, "C8–Si24": 2.86, "Al183–O212": 2.56}, "largest_move_of_a_host_atom_angstrom": {"within 5 Å": 2.17, "beyond": 0.56}, "included_correction_for_periodic_images_eV": 0.36, "near_atoms_angstrom": {"Al214": [-0.78, -0.4, -0.68], "C6": [-0.23, 0.02, 1.19], "O198": [1.62, 0.5, -1.53], "O236": [-1.41, 1.0, -1.65], "Si22": [1.1, -1.18, 1.83], "Si23": [0.3, 1.65, 1.89], "O283": [-0.39, -1.83, -1.78], "O167": [-2.17, -1.64, -0.14], "Si18": [-1.89, -0.36, 1.99], "H169": [0.67, -2.9, 0.15], "Al246": [1.98, 2.15, -0.74], "Al280": [2.85, -0.68, -0.79], "C10": [2.78, -0.69, 1.18], "C11": [1.94, 2.21, 1.22], "C5": [0.66, -2.92, 1.25], "Al270": [-0.43, 2.32, -2.43], "O286": [-0.97, 2.84, 1.6], "C3": [-3.23, 0.83, 1.33], "Si17": [-1.06, -3.27, 1.83], "C38": [0.26, 1.74, 3.76], "Si19": [-2.82, 2.54, 1.9], "O170": [-1.37, 4.42, -0.32], "O171": [-1.87, -4.39, -0.67], "O282": [-1.46, 3.53, -3.03], "Si24": [-0.42, 4.47, 2.0], "C8": [-1.64, -4.7, 0.67], "O276": [-3.18, 1.67, -3.61], "C34": [-2.75, 2.51, 3.76], "C12": [1.09, 5.11, 1.18], "C7": [-1.55, 5.14, 0.75], "C4": [-4.03, 3.75, 1.17], "Al207": [-1.86, 5.09, -1.95], "O178": [-3.43, 4.25, -1.86], "Al183": [-3.22, 3.47, -3.47], "C39": [-0.6, 4.69, 3.79], "Al222": [0.05, -4.99, -3.85], "O212": [-1.67, -5.33, -3.65], "Si20": [-3.73, 5.45, 1.83], "O252": [-4.16, 4.47, -4.6], "Al209": [-2.45, -5.28, -5.28]}}, "higher_forms_without_the_electronic_search": {"r²SCAN": [{"eV_higher": 2.04, "net_spin_moment_mu_B": 0, "new_bonds_angstrom": {"C7–O286": 1.35, "Si19–O286": 1.89, "Si23–O286": 1.86, "Al207–O212": 1.88}, "broken_bonds_angstrom": {"C7–Si19": 2.58, "C7–Si23": 2.75, "Al183–O212": 2.57}}, {"eV_higher": 2.3, "net_spin_moment_mu_B": 0, "new_bonds_angstrom": {"C7–Al176": 2.13, "C7–O178": 1.44, "Si19–O286": 1.85, "Si23–O286": 1.84, "Si24–O286": 1.83, "Al207–O212": 1.8, "Al222–O242": 2.17}, "broken_bonds_angstrom": {"C7–Si19": 3.05, "C7–Si23": 4.26, "C7–Si24": 3.84, "Al183–O212": 2.58}}]}}, {"charge": "+1", "formation_energy_eV": {"HSE06": -2.71, "HISS": -3.27, "r²SCAN": -2.43}, "in_HSE06": {"net_spin_moment_mu_B": 1, "atoms": [{"atom": "O286", "bonds_angstrom": {"Si23": 1.738, "Si24": 1.802, "Si19": 1.893}, "bond_angles_degrees": [111.4, 112.0, 127.2], "iao_charge": -0.79}, {"atom": "C7", "bonds_angstrom": {"O170": 1.356, "C8": 1.413, "Si24": 1.754}, "bond_angles_degrees": [105.0, 119.0, 131.1], "iao_charge": -0.19, "iao_charge_in_the_clean_stack": -0.56}, {"atom": "Si19", "bonds_angstrom": {"C4": 1.859, "C3": 1.871, "C34": 1.877, "O286": 1.893}, "bond_angles_degrees": [97.0, 104.7, 106.5, 109.3, 115.4, 122.1], "iao_charge": 1.18, "iao_charge_in_the_clean_stack": 1.04}, {"atom": "Si23", "bonds_angstrom": {"O286": 1.738, "C6": 1.85, "C11": 1.857, "C38": 1.881}, "bond_angles_degrees": [96.6, 108.9, 110.8, 111.6, 113.5, 114.3], "iao_charge": 1.23, "iao_charge_in_the_clean_stack": 1.03}, {"atom": "C8", "bonds_angstrom": {"C7": 1.413, "O171": 1.456, "Si17": 1.932, "Si20": 1.969}, "bond_angles_degrees": [92.4, 105.3, 108.0, 113.1, 116.0, 120.6], "iao_charge": -0.27, "iao_charge_in_the_clean_stack": -0.56}, {"atom": "Si24", "bonds_angstrom": {"C7": 1.754, "O286": 1.802, "C39": 1.813, "C12": 1.839}, "bond_angles_degrees": [88.7, 96.3, 107.4, 118.1, 119.1, 124.0], "iao_charge": 1.2, "iao_charge_in_the_clean_stack": 1.03}, {"atom": "Al183", "bonds_angstrom": {"O252": 1.784, "O178": 1.798, "O282": 1.798, "O276": 1.812}, "bond_angles_degrees": [84.3, 93.1, 107.5, 117.6, 118.4, 132.4], "iao_charge": 1.36, "iao_charge_in_the_clean_stack": 1.34}, {"atom": "O212", "bonds_angstrom": {"Al222": 1.773, "Al209": 1.802, "Al207": 1.872}, "bond_angles_degrees": [91.9, 107.8, 156.2], "iao_charge": -0.9, "iao_charge_in_the_clean_stack": -0.92}], "new_bonds_angstrom": {"C7–C8": 1.41, "Si19–O286": 1.89, "Si23–O286": 1.74, "Si24–O286": 1.8, "O170–Al244": 1.99, "Al207–O212": 1.87}, "broken_bonds_angstrom": {"C7–Si19": 3.02, "C7–Si23": 4.05, "C8–Si24": 2.89, "Al183–O212": 2.48}, "largest_move_of_a_host_atom_angstrom": {"within 5 Å": 2.11, "beyond": 0.56}, "hirshfeld_spins": {"C7": 0.39, "O170": 0.09, "C8": 0.08, "Si24": 0.07}, "hyperfine_couplings_MHz": [{"atom": "C7", "isotope": "C-13", "isotropic": 78.1, "principal_values": [21.5, 23.0, 189.9]}, {"atom": "Si17", "isotope": "Si-29", "isotropic": -89.5, "principal_values": [-102.3, -83.3, -82.9]}, {"atom": "Si20", "isotope": "Si-29", "isotropic": -91.6, "principal_values": [-102.2, -87.6, -84.9]}, {"atom": "O170", "isotope": "O-17", "isotropic": -11.7, "principal_values": [-39.3, 1.0, 3.2]}], "localised_orbitals": [{"eV": 1.44, "spin": "up", "filling": 1.0, "share_on_the_near_atoms": 0.59, "largest_shares": {"C7": 0.34, "C8": 0.11, "O170": 0.08, "Si20": 0.06}}], "included_correction_for_periodic_images_eV": 0.07, "near_atoms_angstrom": {"Al214": [-0.82, -0.42, -0.68], "C6": [-0.24, 0.01, 1.19], "O198": [1.63, 0.5, -1.53], "O236": [-1.41, 1.0, -1.65], "Si22": [1.09, -1.21, 1.82], "Si23": [0.31, 1.64, 1.88], "O283": [-0.43, -1.87, -1.77], "O167": [-2.2, -1.66, -0.14], "Si18": [-1.9, -0.36, 1.99], "H169": [0.66, -2.93, 0.15], "Al246": [2.0, 2.15, -0.74], "Al280": [2.85, -0.7, -0.79], "C10": [2.77, -0.7, 1.19], "C11": [1.95, 2.2, 1.22], "C5": [0.63, -2.95, 1.25], "O286": [-0.94, 2.81, 1.59], "Al270": [-0.42, 2.32, -2.42], "C3": [-3.22, 0.86, 1.33], "Si17": [-1.09, -3.32, 1.81], "C38": [0.27, 1.73, 3.76], "Si19": [-2.8, 2.6, 1.87], "O170": [-1.13, 4.52, -0.36], "O282": [-1.4, 3.56, -3.05], "O171": [-1.93, -4.45, -0.65], "Si24": [-0.38, 4.48, 2.0], "O276": [-3.16, 1.7, -3.61], "C8": [-1.8, -4.78, 0.76], "C34": [-2.74, 2.52, 3.74], "C12": [1.15, 5.1, 1.2], "C7": [-1.5, 5.11, 0.8], "C4": [-4.05, 3.78, 1.15], "O178": [-3.37, 4.21, -1.82], "Al207": [-1.83, 5.14, -1.9], "Al183": [-3.15, 3.51, -3.46], "C39": [-0.59, 4.69, 3.79], "Al222": [0.05, -4.99, -3.86], "O212": [-1.68, -5.34, -3.65], "Si20": [-3.74, 5.53, 1.75], "O252": [-4.14, 4.46, -4.6], "Al209": [-2.45, -5.28, -5.28]}}, "higher_forms_without_the_electronic_search": {"r²SCAN": [{"eV_higher": 1.15, "net_spin_moment_mu_B": 1, "new_bonds_angstrom": {"C7–O286": 1.33, "Si23–O286": 1.64, "Al207–O212": 2.01}, "broken_bonds_angstrom": {"C7–Si23": 2.76, "Al183–O212": 2.45}}, {"eV_higher": 1.65, "net_spin_moment_mu_B": 1, "new_bonds_angstrom": {"C7–O286": 1.44, "Si23–O286": 1.74, "Si24–O286": 1.82, "Al207–O212": 1.98}, "broken_bonds_angstrom": {"C7–Si23": 2.73, "C7–Si24": 2.55, "Al183–O212": 2.49}}, {"eV_higher": 1.8, "net_spin_moment_mu_B": 1, "new_bonds_angstrom": {"C3–O286": 1.32, "Si19–O286": 1.65, "O184–Al210": 2.15}, "broken_bonds_angstrom": {"C3–Si19": 2.67}}]}}, {"charge": "0", "formation_energy_eV": {"HSE06": -1.34, "HISS": -1.64, "r²SCAN": -1.41}, "in_HSE06": {"net_spin_moment_mu_B": 0, "atoms": [{"atom": "O286", "bonds_angstrom": {"C6": 1.425, "Al214": 1.692}, "bond_angles_degrees": [125.8], "iao_charge": -0.68}, {"atom": "C6", "bonds_angstrom": {"O286": 1.425, "Si22": 1.869, "Si23": 1.875, "Si18": 1.878}, "bond_angles_degrees": [98.2, 106.0, 110.4, 113.6, 113.9, 114.1], "iao_charge": -0.58, "iao_charge_in_the_clean_stack": -1.09}, {"atom": "Al214", "bonds_angstrom": {"O286": 1.692, "O236": 1.786, "O283": 1.797, "O167": 1.865}, "bond_angles_degrees": [83.3, 94.8, 110.0, 118.4, 124.1, 128.1], "iao_charge": 1.34, "iao_charge_in_the_clean_stack": 1.2}], "new_bonds_angstrom": {"C6–O286": 1.42, "Al214–O286": 1.69}, "broken_bonds_angstrom": {"C6–Al214": 2.78}, "largest_move_of_a_host_atom_angstrom": {"within 5 Å": 0.49, "beyond": 0.15}, "included_correction_for_periodic_images_eV": 0.0, "near_atoms_angstrom": {"O286": [0.0, 0.0, 0.0], "C6": [-0.18, 0.1, 1.41], "Al214": [-1.05, -0.76, -1.09], "O198": [1.81, 0.51, -1.65], "Si22": [1.12, -1.14, 1.93], "O236": [-1.47, 0.74, -1.97], "Si23": [0.23, 1.87, 1.87], "Si18": [-1.92, -0.34, 1.99], "H169": [0.63, -2.79, 0.21], "O167": [-2.2, -1.91, -0.17], "O283": [-0.51, -2.28, -1.88], "Al280": [2.84, -0.72, -0.8], "Al246": [2.1, 2.09, -0.75], "C10": [2.78, -0.65, 1.19], "Al270": [-0.34, 2.15, -2.32], "C5": [0.64, -2.85, 1.3], "C11": [1.95, 2.27, 1.19]}}, "change of HSE06's formation energy in a cell of twice the area, eV": 0.02, "higher_forms_without_the_electronic_search": {"r²SCAN": [{"eV_higher": 0.62, "net_spin_moment_mu_B": 0, "new_bonds_angstrom": {"C7–O286": 1.38, "Si23–O286": 1.6}, "broken_bonds_angstrom": {"C7–Si23": 2.72}}, {"eV_higher": 0.67, "net_spin_moment_mu_B": 0, "new_bonds_angstrom": {"C7–O286": 1.29, "Si23–O286": 1.75, "O170–Al176": 2.23, "O170–Al183": 1.94, "O170–Al270": 1.97, "O178–Al251": 1.85, "Al207–O212": 1.92, "Al254–O282": 1.9}, "broken_bonds_angstrom": {"C7–Si23": 2.53, "C7–O170": 3.43, "O178–Al183": 3.34, "Al207–O282": 3.36}}, {"eV_higher": 0.96, "net_spin_moment_mu_B": 0, "new_bonds_angstrom": {"C6–O286": 1.44, "Si23–O286": 1.65}, "broken_bonds_angstrom": {"C6–Si23": 2.64}}, {"eV_higher": 1.04, "net_spin_moment_mu_B": 0, "new_bonds_angstrom": {"C7–O286": 1.37, "Si19–O286": 1.62, "O170–Al244": 1.9}, "broken_bonds_angstrom": {"C7–Si19": 2.62}}, {"eV_higher": 1.12, "net_spin_moment_mu_B": 0, "new_bonds_angstrom": {"C3–O286": 1.37, "Si19–O286": 1.63, "O184–Al210": 2.13}, "broken_bonds_angstrom": {"C3–Si19": 2.63}}, {"eV_higher": 1.18, "net_spin_moment_mu_B": 0, "new_bonds_angstrom": {"C7–C8": 1.49, "Si19–O286": 2.11, "Si23–O286": 1.64, "Si24–O286": 1.73, "O170–Al244": 1.94, "Al207–O212": 1.93}, "broken_bonds_angstrom": {"C7–Si19": 2.36, "C7–Si23": 3.94, "C8–Si24": 2.81, "Al183–O212": 2.41}}]}}, {"charge": "−2", "formation_energy_eV": {"HSE06": 0.24, "HISS": 0.67, "r²SCAN": -0.84}, "in_HSE06": {"net_spin_moment_mu_B": 0, "atoms": [{"atom": "O286", "bonds_angstrom": {"C7": 1.458, "Al207": 1.777, "Al244": 2.112}, "bond_angles_degrees": [90.7, 123.3, 142.4], "iao_charge": -0.64}, {"atom": "C7", "bonds_angstrom": {"O286": 1.458, "Si24": 1.855, "Si19": 1.896, "Si23": 1.924}, "bond_angles_degrees": [83.2, 111.1, 113.3, 113.4, 114.7, 118.5], "iao_charge": -0.59, "iao_charge_in_the_clean_stack": -0.56}, {"atom": "O170", "bonds_angstrom": {"Al183": 1.861, "Al207": 1.875, "Al176": 2.017, "Al270": 2.019}, "bond_angles_degrees": [90.4, 91.4, 95.6, 110.7, 113.4, 142.9], "iao_charge": -0.86, "iao_charge_in_the_clean_stack": -0.65}, {"atom": "O159", "bonds_angstrom": {"Si144": 1.626, "Al197": 1.811}, "bond_angles_degrees": [125.5], "iao_charge": -0.89, "iao_charge_in_the_clean_stack": -0.86}, {"atom": "Al221", "bonds_angstrom": {"O154": 1.832, "O223": 1.851, "O238": 1.969, "O199": 1.982, "O155": 1.992}, "iao_charge": 1.29, "iao_charge_in_the_clean_stack": 1.28}, {"atom": "O178", "bonds_angstrom": {"Al207": 1.739, "Al249": 1.814, "Al251": 1.85}, "bond_angles_degrees": [96.4, 115.8, 147.8], "iao_charge": -0.91, "iao_charge_in_the_clean_stack": -0.9}, {"atom": "Al183", "bonds_angstrom": {"O282": 1.796, "O170": 1.861, "O252": 1.863, "O212": 1.884, "O276": 1.892}, "iao_charge": 1.31, "iao_charge_in_the_clean_stack": 1.34}, {"atom": "Al207", "bonds_angstrom": {"O178": 1.739, "O286": 1.777, "O237": 1.855, "O170": 1.875, "O171": 2.019}, "iao_charge": 1.29, "iao_charge_in_the_clean_stack": 1.28}], "new_bonds_angstrom": {"C7–O286": 1.46, "O170–Al176": 2.02, "O170–Al183": 1.86, "O170–Al270": 2.02, "O178–Al251": 1.85, "Al207–O286": 1.78, "Al244–O286": 2.11, "Al254–O282": 1.87}, "broken_bonds_angstrom": {"C7–O170": 3.58, "O159–Al221": 2.54, "O178–Al183": 3.26, "Al207–O282": 3.69}, "largest_move_of_a_host_atom_angstrom": {"within 5 Å": 2.21, "beyond": 0.47}, "included_correction_for_periodic_images_eV": 0.45, "near_atoms_angstrom": {"C6": [-0.24, 0.11, 1.13], "Al214": [-0.73, -0.53, -0.75], "O198": [1.7, 0.33, -1.47], "Si22": [1.08, -1.06, 1.81], "O236": [-1.3, 0.76, -1.83], "Si23": [0.2, 1.87, 1.72], "O283": [-0.25, -2.1, -1.7], "Si18": [-1.89, -0.26, 1.95], "O167": [-2.09, -1.76, -0.12], "H169": [0.61, -2.82, 0.22], "Al246": [1.96, 2.06, -0.84], "C10": [2.79, -0.61, 1.19], "Al280": [2.96, -0.78, -0.77], "C5": [0.64, -2.81, 1.31], "C11": [1.93, 2.32, 1.13], "Al270": [-0.55, 2.22, -2.65], "C7": [-1.09, 3.22, 1.29], "Al176": [-3.2, 1.33, -1.91], "O286": [-1.02, 3.87, -0.01], "Si19": [-2.84, 2.69, 1.82], "O170": [-2.27, 3.11, -2.08], "O171": [-1.41, -4.6, -0.19], "Al244": [0.74, 4.76, -0.76], "O276": [-3.18, 1.56, -3.76], "O282": [-1.04, 2.91, -4.26], "Al207": [-2.0, 4.75, -1.2], "Si24": [-0.62, 4.91, 1.91], "O237": [-0.44, 5.43, -1.94], "Al183": [-2.73, 3.39, -3.86], "Al249": [-4.86, 3.89, -0.82], "O178": [-3.68, 5.18, -1.31], "Al251": [-4.52, -4.62, -1.73], "O212": [-2.13, 5.18, -3.88], "O252": [-4.17, 4.2, -4.73], "O199": [-1.95, 2.27, -8.6], "O223": [-4.35, 4.02, -8.53], "O238": [-2.07, 5.32, -8.72], "Al221": [-2.86, 3.74, -9.58], "Al197": [-0.01, -4.83, -9.83], "O154": [-2.98, 2.32, -10.73], "O159": [-0.84, 4.74, -10.75], "O155": [-3.86, 5.05, -10.69], "Si144": [-0.62, 4.86, 11.91]}}, "change of HSE06's formation energy in a cell of twice the area, eV": -0.07, "higher_forms_without_the_electronic_search": {"r²SCAN": [{"eV_higher": 1.35, "net_spin_moment_mu_B": 0, "new_bonds_angstrom": {"C7–Al207": 2.13, "C7–O286": 1.43, "Si23–O286": 1.63, "O170–Al176": 2.02, "O170–Al183": 1.91, "O170–Al270": 1.96, "O178–Al251": 1.87, "Al254–O282": 1.87}, "broken_bonds_angstrom": {"C7–Si23": 2.78, "C7–O170": 2.95, "O178–Al183": 3.18, "Al207–O282": 3.81}}, {"eV_higher": 1.39, "net_spin_moment_mu_B": 0, "new_bonds_angstrom": {"Al176–O286": 1.75, "Al195–O236": 1.79, "Al214–O286": 1.88, "Al270–O286": 1.9}, "broken_bonds_angstrom": {"Al176–O236": 3.54, "Al188–O219": 2.41}}, {"eV_higher": 2.21, "net_spin_moment_mu_B": 0, "new_bonds_angstrom": {"O170–Al244": 2.03, "Al176–O286": 1.8, "O178–Al251": 2.02, "Al207–O286": 1.88, "Al249–O286": 1.86}, "broken_bonds_angstrom": {"O227–Al249": 2.57}}]}}], "to_add_to_HSE06's_formation_energies_eV": {"with O from amorphous Al₂O₃ that is in equilibrium with the element Al": 5.0}, "charges_tried_and_not_held": {"HSE06": {"−1": "a hole lay in the stack's own filled states, wholly or in part"}, "r²SCAN": {"−1": "a hole lay in the stack's own filled states, wholly or in part"}}, "agreement_of_the_functionals": {"formation_energies_of_one_sign": "3 of 4"}, "run_times": ["r²SCAN relaxation in our DFT code, 28 runs (285 to 286 atoms): 49 to 770 s each on 16 vCPUs (AMD EPYC, AMD EPYC 9755, Intel Xeon).", "search of the defect's forms with the learned potential PET-MAD, 2 runs (286 atoms): 773 to 865 s each on 16 vCPUs (AMD EPYC).", "r²SCAN single point with a search for lower states in our DFT code, 7 runs (285 to 286 atoms): 80 to 476 s each on 16 vCPUs (AMD EPYC, Intel Xeon, Intel Xeon Platinum 8488C).", "r²SCAN rough single points on the proposed forms in our DFT code, 8 runs (286 atoms): 74 to 222 s each on 16 vCPUs (AMD EPYC, Intel Xeon).", "relaxations with a learned potential, and not DFT, 8 runs (286 atoms): 10 to 19 s each on one shared H100.", "HSE06 relaxation in our DFT code (285 atoms): 221 s on 16 vCPUs (AMD EPYC).", "HSE06 single point with a search for lower states in our DFT code (285 atoms): 33 s on one H200.", "HSE06 relaxation in our DFT code, 11 runs (286 to 571 atoms): 14 to 83 s each on one H100.", "HSE06 single point with a search for lower states in our DFT code, 5 runs (286 atoms): 30 to 45 s each on one H100.", "HISS single point with a search for lower states in our DFT code, 4 runs (286 atoms): 44 to 77 s each on one H100.", "HISS single point with a search for lower states in our DFT code (285 atoms): 75 s on one H200.", "TASK single point with a search for lower states in our DFT code, 4 runs (286 atoms): 10 to 13 s each on one H100.", "TASK single point with a search for lower states in our DFT code (285 atoms): 85 s on 16 vCPUs (AMD EPYC).", "r²SCAN relaxation in our DFT code (285 atoms): 13 s on one H100."]}